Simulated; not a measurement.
{"formula": "NbS3", "space_group": "P2_1/c", "property": "point defect", "of": {"defect": "S vacancy", "site": ["S", "4e", 0.3763, 0.1646, 0.5928]}, "method": {"name": "HSE06 supercell at one k-point, with the atoms held where r²SCAN+rVV10 left them after a search in PBEsol, and corrected for its size", "program": "VASP 6.6.1, with our DFT code for the band gap and the permittivities, and pydefect 0.10.1 for the correction", "known_error": "Seven anion vacancies' levels were 0.5 eV from measured ones on average."}, "notes": ["VASP then ran HSE06 on one of the defect's structures and on the perfect cell, with the atoms held. Those are the states that were stable in r²SCAN or might become so, and the hybrid hasn't tested any other charge. The valence-band top is the perfect cell's highest level, moved by r²SCAN's step from its k-point to the true top, and the gap of 1.1 eV is HSE06's by our DFT code."], "caution": "Some of these results are doubtful; see the notes after them.", "structure": {"cell": {"a": 6.755, "b": 4.995, "c": 18.222, "beta": 90.07}, "sites": [["Nb", "4e", 0.0973, 0.1346, 0.1723], ["Nb", "4e", 0.3508, 0.6351, 0.3231], ["S", "4e", 0.1144, 0.6348, 0.2184], ["S", "4e", 0.1328, 0.0729, 0.9184], ["S", "4e", 0.1324, 0.6701, 0.9219], ["S", "4e", 0.3661, 0.135, 0.272], ["S", "4e", 0.3763, 0.1646, 0.5928], ["S", "4e", 0.3772, 0.5673, 0.5937]], "relaxed_in": "r²SCAN+rVV10", "starting_structure": "a calculated one from the Open Quantum Materials Database"}, "values": {"host_band_gap_eV": 1.1, "stable_charges": [0], "further_charges_may_be_stable": true, "transition_levels": []}, "ground_state": {"method": "r²SCAN+rVV10", "program": "our DFT code", "energy_above_hull_meV_per_atom": 21, "magnetic_order": "none"}, "notes_on_the_results": {"notes": ["Charges from +2 to −2 were calculated, in a supercell of 128 atoms whose images lie 12.1 Å apart. There, at one mean-value k-point, away from Γ, VASP relaxed nine defect structures with PBEsol, and then, with r²SCAN+rVV10, the best at each charge that the defect held. A relaxation stops, often at its first step in the second functional, once it is predicted to gain under 4 meV more in the first or 8 meV in the second, and that gain is counted. One that runs out of steps may have up to 50 meV left. The size correction (after Kumagai and Oba) uses a static permittivity of 6.5 to 13.2 by axis. Of three sites it is on the one that is lowest at a charge of 0, by 0.13 and 2.22 eV in PBEsol. Its other charges were started only there, and on another site its levels may differ. Of the six sites that S has, only three were calculated.", "The defect seems to be neutral at every Fermi level, with no level found in the gap. No positive state was found to be stable in the gap. No negative state was found to be stable in the gap.", "Counting from the valence-band top, the study from r²SCAN+rVV10's energies, in the same gap, has no level in the gap.", "At a charge of 0, its nearest S (at first 2.01 Å away) moves about 0.5 Å inwards.", "The study in r²SCAN has these doubts, which the hybrid hasn't tested. A separate search, for the crystal's doping limits, found this defect lower, with a formation energy at the valence-band top of −0.81 eV at a charge of +4, −0.04 eV at +2 and 0.46 eV at +1, though perhaps on another site. So a stable charge or a level may be missing or wrong here.", "The remaining notes are on the crystal's structure and ground state.", "The crystal lies 21 meV per atom above another structure of this formula, one from the Materials Project in space group P2_1/m.", "In r²SCAN+rVV10, a gap as narrow as this crystal's is often half the real one, or less."]}, "run_times": {"this_property": ["Our DFT code, r²SCAN single point (32 atoms, 16 k-points): 17 s on 4 vCPUs (AMD EPYC).", "Our DFT code, r²SCAN single point (32 atoms, 60 k-points): 17 s on 16 vCPUs (AMD EPYC).", "Our DFT code, r²SCAN single point with band energies, 3 runs (32 atoms, 40 k-points): from 16 s (bands at 9 k-points) to 35 s (bands at 97 k-points) on 16 vCPUs (AMD EPYC), summing to 74 s.", "Our DFT code, HSE06 single point with band energies (32 atoms, 24 k-points, bands at 2 k-points): 5.5 min on 32 vCPUs (AMD EPYC).", "Our DFT code, r²SCAN single point with band energies (32 atoms, 36 k-points, bands at 4 k-points): 10 s on 16 vCPUs (AMD EPYC).", "Our DFT code, r²SCAN DFPT Γ-point phonons, permittivity and Born charges with their ground state (32 atoms, 60 k-points, further k-points of its own for the field's response): 9.7 min on 16 vCPUs (AMD EPYC).", "pydefect, finite-size charge corrections, 6 runs: 2 to 3 s each on 4 vCPUs (AMD EPYC), summing to 16 s.", "Its runs, timed or not, include those on the perfect crystal, and the semilocal search for the defect's structures."]}}